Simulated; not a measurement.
{"formula": "TaO2", "space_group": "I4_1/a", "property": "band gap", "method": {"name": "HSE06, without phonons or spin–orbit coupling, but for the values that name the coupling", "program": "dft", "known_error": "In our tests on 150 semiconductors to which it gave 1 to 4 eV, HSE06 missed the measured gap by 0.3 eV on average, and was up to about 1 eV too narrow in ionic ones."}, "notes": ["The change that spin–orbit coupling makes to the gap is from HSE06 made self-consistent with it.", "In our tests on 16 gaps under 4 eV, HSE06 with the coupling was 0.2 eV narrower than measured on average, and it can be 1 eV narrower in an ionic crystal.", "Coordinates of k are in the reciprocal axes of the conventional cell."], "values": {"band_gap_eV": 1.12, "gap_type": "indirect", "valence_top_at": "zone-boundary point k = (0.5, 0, 0.5)", "conduction_bottom_at": "Γ", "least_direct_gap_eV": 1.41, "least_direct_gap_at": "Γ", "band_gap_with_spin_orbit_eV": 1.07, "least_direct_gap_with_spin_orbit_eV": 1.35}, "measured": ["Measured on TaO2 (P42/mnm): band gap 0.3 eV (film, spectroscopic ellipsometry)."], "structure": {"origin_choice": 2, "cell": {"a": 9.696, "c": 5.95}, "sites": [["Ta", "16f", 0.0107, 0.0064, 0.2749], ["O", "16f", 0.102, 0.4019, 0.0077], ["O", "16f", 0.1099, 0.3844, 0.4852]], "relaxed_in": "r²SCAN", "starting_structure": "a guess, made by putting other elements into another crystal's structure, and relaxing or resizing it with learned potentials"}, "ground_state": {"method": "r²SCAN", "program": "dft", "energy_above_hull_meV_per_atom": 40, "band_gap_eV": 0.43, "band_gap_with_spin_orbit_eV": 0.39, "magnetic_order": "none"}, "run_times": {"this_property": ["HSE06 single point with band energies, 2 runs (24 atoms): 27 s (3×3×3 k-mesh, bands at 1 k-point) and 71 s (81 k-points, bands at 5 k-points) on 16 vCPUs (AMD EPYC).", "HSE06+SOC single point with band energies (24 atoms, 3×3×3 k-mesh, bands at 1 k-point): 2.0 min on 32 vCPUs (AMD EPYC).", "Together these used 90 vCPU-minutes."]}}